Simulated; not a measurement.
{"formula": "CoNb2O6", "space_group": "Pbcn", "property": "relaxed structure and ground state", "method": {"name": "RPBE", "program": "dft", "in_general": "The crystal is relaxed with density functional theory in a plane-wave PAW code, using RPBE, a GGA functional, with spin. DFT starts from a learned potential's guess (PET-MAD or PET-OMat) where that lies near the starting structure, and from the starting structure too where the guess goes far. A few collinear magnetic orders are tried wherever a moment survives, and the relaxation keeps the starting symmetry unless such an order lowers it. All this is at 0 K, for perfectly ordered crystals, without zero-point energy, spin–orbit coupling, a Hubbard U or long-range dispersion forces."}, "caution": "Some of these results are doubtful; see the notes after them.", "values": {"volume_Å3_per_atom": 11.93, "density_g_per_cm3": 5.27, "formation_energy_eV_per_atom": -2.077, "band_gap_eV": 0.57, "least_direct_gap_eV": 0.57, "magnetic_order": "ferromagnetic", "net_spin_moment_μB_per_formula_unit": 3.0, "largest_atomic_spin_moment_μB": 2.49}, "structure": {"cell": {"a": 14.362, "b": 5.86, "c": 5.102}, "sites": [["Co", "4c", 0, 0.1513, 0.25], ["Nb", "8d", 0.1602, 0.3202, 0.7505], ["O", "8d", 0.0786, 0.1229, 0.9095], ["O", "8d", 0.097, 0.3929, 0.4287], ["O", "8d", 0.2451, 0.372, 0.0821]], "relaxed_in": "RPBE", "starting_structure": "a measured one from the Crystallography Open Database", "before_relaxation": {"space_group": "Pbcn", "cell": {"a": 14.148, "b": 5.712, "c": 5.045}, "sites": [["Co", "4c", 0, 0.1818, 0.25], ["Nb", "8d", 0.1616, 0.3242, 0.7445], ["O", "8d", 0.0753, 0.1153, 0.8884], ["O", "8d", 0.0952, 0.3966, 0.4329], ["O", "8d", 0.2477, 0.3762, 0.0693]]}}, "measured": ["Measured at an unlisted temperature: a = 14.148 Å, b = 5.712 Å and c = 5.045 Å (Weitzel, Zeitschrift für Kristallographie 144, 238, 1976; COD 8103680). The relaxed volume is 5.3% larger. In the measured cell, the relaxed fractional coordinates put every atom within 0.18 Å of its measured place."], "notes_on_the_results": {"notes": ["Relaxed CoNb₂O₆: space group Pbcn, 36 atoms in the primitive cell, 11.93 Å³ per atom, 5.27 g/cm³", "Neighbours: Co has 6 O (2 at 2.08, 2 at 2.13 and 2 at 2.19 Å) [CoO₆ octahedron, angles 82 to 99°]. Nb has 6 O at 1.84 to 2.34 Å [NbO₆ octahedron, uneven bonds, angles 76 to 106°]. O1 has 1 Nb at 1.84 Å and 2 Co at 2.08 and 2.13 Å. O2 has 2 Nb at 1.92 and 2.12 Å and 1 Co at 2.19 Å. O3 has 3 Nb (1 at 1.96, 1 at 2.11 and 1 at 2.34 Å). The shortest Co–Co distance is 3.11 Å, Nb–Nb 3.31 Å and Co–Nb 3.57 Å.", "Formation energy: −2.077 eV per atom, from ferromagnetic hcp Co (space group P6_3/mmc), bcc Nb (space group Im-3m) and O₂ molecules.", "Magnetism: undecided, since the lowest states are too close to rank with confidence. One has opposed spins and no net moment, and the results here are for another, which is ferromagnetic, with a net moment of 3.00 μB per formula unit (μ₀M = 0.326 T). The moments within atomic spheres, whose radii are about 0.4 of each atom's shortest bond and so grow with it, are Co 2.49, O1 0.07, O2 0.03 μB.", "No state is clearly lower than this one, of those found from 12 collinear starts. On the structure relaxed from parallel spins, rougher runs with fewer k-points give the states these energies in meV per Co, by the share of Co–Co pairs that are opposed: none at 3.11 Å, all at 4.82 Å, all at 5.86 Å and half at 7.71 Å, −0.6; none at 3.11 Å, none at 4.82 Å, none at 5.86 Å and all at 7.71 Å, −0.1; none at 3.11 Å, none at 4.82 Å, none at 5.86 Å and half at 7.71 Å, −0.1; parallel, 0; all at 3.11 Å, all at 4.82 Å, none at 5.86 Å and none at 7.71 Å, +10.2. With the full k-points, and relaxed only where that promised a gain, the best other state lies 0.6 meV per Co lower. That is within these runs' error, and here parallel spins are shown. The gap depends on the order: in RPBE and on the same k-points, the other state, with opposed spins and no net moment, has a gap that is 0.09 eV wider. The list leaves out further states, from +2.7 up.", "Band gap (RPBE): 0.57 eV, direct, at Γ. Both edges belong to the minority spin."]}, "run_times": {"this_calculation": ["The learned potential PET-OMat, first guess at the structure, which DFT may not use (36 atoms): 11 s on 4 vCPUs (Intel Xeon).", "RPBE single point, 6 runs (36 atoms): from 19 s (32 k-points, light settings) to 56 s (32 k-points, spin-polarised, light settings) on 4 vCPUs, summing to 4.1 min.", "RPBE single point, 12 runs (spin-polarised): from 10 s (36 atoms, 32 k-points, light settings) to 96 s (72 atoms, 24 k-points, light settings) on 16 vCPUs, summing to 7.1 min.", "RPBE relaxation (36 atoms, 50 k-points, spin-polarised, 7 steps): 35 s on 16 vCPUs (Intel Xeon).", "RPBE single point with band energies, 2 runs (36 atoms, 96 k-points, spin-polarised): 29 s (bands at 4 k-points) and 47 s (bands at 91 k-points) on 16 vCPUs (AMD EPYC).", "Together these used 2.7 vCPU-hours."]}}